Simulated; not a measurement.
{"series": "Crystals in P6/mmm with 2 B, 1 Y and 3 X in the primitive cell: Hall coefficients", "what_changes": "the element X, and at times its site or the structure's type", "about": "These values are gathered from the members' own records, and the series may have further members that aren't given here. A pair of members is compared in the methods that have both. The methods disagree on it if two put it in opposite orders, each by more than any stated margin, and it's otherwise too close to tell if one is within that margin. Signs are counted likewise. A percentage is null where the mean size is within the margin. Agreement between methods doesn't show that they're right.", "quantities": [{"quantity": "the mean weak-field Hall coefficient at 295 K, for equal mean free paths, in 1e-10 m³/C", "methods_and_checks": ["Plane-wave PAW DFT, on perfect crystals at zero pressure, some of which may really be disordered, or stable only at another pressure or temperature. The main method is r²SCAN. Every method takes the main one's 0 K lattice. The transport is semiclassical, and the scattering isn't calculated: all states are assumed to have equal paths. The mean is a third of the Hall tensor's trace, and is negative for electrons. Our Hall coefficients missed their lab check, which was fixed beforehand for equal paths. In 15 nonmagnetic compounds at room temperature, two of them silicides and none an aluminide, the main method's differed from the measured ones by a median 59%, with one sign wrong, and 5 of 14 elements' signs were wrong too. For equal times the compounds' differed by 57%, with no sign wrong. With the phonons' own scattering they differed by 39%, with no sign wrong, in the 14 that gave a value. Most of the measurements are of films or were read off figures, and three doubtful ones were left out. Other studies of three of our worst misses, which we looked for only afterwards, differ from those used by up to tenfold and lie nearer to ours, so these figures may overstate our errors up to twofold."], "members": [{"member": "YRu3B2 (P6/mmm)", "note": "In HSE06 the program warned of a possible lower state, with a gap or unpaired spins, though true metals can get that warning too. None was searched for. In r²SCAN its bands' parts of the mean Hall coefficient for equal paths nearly cancel, so unequal scattering could change even its sign.", "r²SCAN": 0.317, "PBEsol": 0.368, "LAK": 0.255, "HSE06": 1.33, "r²SCAN with spin–orbit coupling": 0.195}, {"member": "YRh3B2 (P6/mmm)", "note": "For a field along at least one axis, the Hall coefficient's sign depends on the scattering. In r²SCAN its bands' parts of the mean Hall coefficient for equal paths nearly cancel, so unequal scattering could change even its sign. In r²SCAN its ρλ differs 5.1-fold between directions, so a polycrystal's Hall coefficient can lie far from this mean.", "r²SCAN": 0.952, "PBEsol": 0.846, "LAK": 1.02, "HSE06": 3.51, "r²SCAN with spin–orbit coupling": 0.873}, {"member": "YIr3B2 (P6/mmm)", "note": "In r²SCAN its bands' parts of the mean Hall coefficient for equal paths nearly cancel, so unequal scattering could change even its sign. In r²SCAN its ρλ differs 2.8-fold between directions, so a polycrystal's Hall coefficient can lie far from this mean.", "r²SCAN": -0.434, "PBEsol": -1.23, "LAK": 0.157, "HSE06": 1.07, "r²SCAN with spin–orbit coupling": 0.834}], "agreement": {"margin": 0.05, "all methods": {"on_each_member's_sign": {"agree": 2, "disagree": 1}, "on_each_pair's_order": {"agree": 1, "disagree": 1, "too_close_to_tell": 1}}, "PBEsol against r²SCAN": {"on_each_member's_sign": {"agree": 3, "disagree": 0}, "on_each_pair's_order": {"agree": 3, "disagree": 0}, "mean_difference": -0.284, "mean_absolute_difference_as_percent_of_the_mean_size": 56.0, "mean_absolute_difference_in_changes_between_members_as_percent_of_their_mean_size": 61.1}, "LAK against r²SCAN": {"on_each_member's_sign": {"agree": 2, "disagree": 1}, "on_each_pair's_order": {"agree": 3, "disagree": 0}, "mean_difference": 0.199, "mean_absolute_difference_as_percent_of_the_mean_size": 42.3, "mean_absolute_difference_in_changes_between_members_as_percent_of_their_mean_size": 47.1}, "HSE06 against r²SCAN": {"on_each_member's_sign": {"agree": 2, "disagree": 1}, "on_each_pair's_order": {"agree": 3, "disagree": 0}, "mean_difference": 1.69, "mean_absolute_difference_as_percent_of_the_mean_size": 298.0, "mean_absolute_difference_in_changes_between_members_as_percent_of_their_mean_size": 111.5}, "r²SCAN with spin–orbit coupling against r²SCAN": {"on_each_member's_sign": {"agree": 2, "disagree": 1}, "on_each_pair's_order": {"agree": 1, "disagree": 1, "too_close_to_tell": 1}, "mean_difference": 0.356, "mean_absolute_difference_as_percent_of_the_mean_size": 86.3, "mean_absolute_difference_in_changes_between_members_as_percent_of_their_mean_size": 100.3}}}, {"quantity": "the mean weak-field Hall coefficient at 295 K, for equal relaxation times, in 1e-10 m³/C", "methods_and_checks": ["Plane-wave PAW DFT, on perfect crystals at zero pressure, some of which may really be disordered, or stable only at another pressure or temperature. The main method is r²SCAN. Every method takes the main one's 0 K lattice. The transport is semiclassical, and the scattering isn't calculated: all states are assumed to have equal times. The mean is a third of the Hall tensor's trace, and is negative for electrons. Our Hall coefficients missed their lab check, which was fixed beforehand for equal paths. In 15 nonmagnetic compounds at room temperature, two of them silicides and none an aluminide, the main method's differed from the measured ones by a median 59%, with one sign wrong, and 5 of 14 elements' signs were wrong too. For equal times the compounds' differed by 57%, with no sign wrong. With the phonons' own scattering they differed by 39%, with no sign wrong, in the 14 that gave a value. Most of the measurements are of films or were read off figures, and three doubtful ones were left out. Other studies of three of our worst misses, which we looked for only afterwards, differ from those used by up to tenfold and lie nearer to ours, so these figures may overstate our errors up to twofold."], "members": [{"member": "YRu3B2 (P6/mmm)", "note": "In HSE06 the program warned of a possible lower state, with a gap or unpaired spins, though true metals can get that warning too. None was searched for. In r²SCAN its bands' parts of the mean Hall coefficient for equal paths nearly cancel, so unequal scattering could change even its sign.", "r²SCAN": 1.26, "PBEsol": 1.42, "LAK": 1.16, "HSE06": 1.73, "r²SCAN with spin–orbit coupling": 0.999}, {"member": "YRh3B2 (P6/mmm)", "note": "For a field along at least one axis, the Hall coefficient's sign depends on the scattering. In r²SCAN its bands' parts of the mean Hall coefficient for equal paths nearly cancel, so unequal scattering could change even its sign. In r²SCAN its ρλ differs 5.1-fold between directions, so a polycrystal's Hall coefficient can lie far from this mean.", "r²SCAN": 0.376, "PBEsol": 0.122, "LAK": 0.569, "HSE06": 2.27, "r²SCAN with spin–orbit coupling": 0.453}, {"member": "YIr3B2 (P6/mmm)", "note": "In r²SCAN its bands' parts of the mean Hall coefficient for equal paths nearly cancel, so unequal scattering could change even its sign. In r²SCAN its ρλ differs 2.8-fold between directions, so a polycrystal's Hall coefficient can lie far from this mean.", "r²SCAN": -0.023, "PBEsol": -0.688, "LAK": 0.317, "HSE06": 2.42, "r²SCAN with spin–orbit coupling": 2.67}], "agreement": {"margin": 0.05, "all methods": {"on_each_member's_sign": {"agree": 2, "disagree": 1}, "on_each_pair's_order": {"agree": 0, "disagree": 3}}, "PBEsol against r²SCAN": {"on_each_member's_sign": {"agree": 2, "disagree": 0, "too_close_to_tell": 1}, "on_each_pair's_order": {"agree": 3, "disagree": 0}, "mean_difference": -0.253, "mean_absolute_difference_as_percent_of_the_mean_size": 65.0, "mean_absolute_difference_in_changes_between_members_as_percent_of_their_mean_size": 64.3}, "LAK against r²SCAN": {"on_each_member's_sign": {"agree": 2, "disagree": 0, "too_close_to_tell": 1}, "on_each_pair's_order": {"agree": 3, "disagree": 0}, "mean_difference": 0.144, "mean_absolute_difference_as_percent_of_the_mean_size": 38.2, "mean_absolute_difference_in_changes_between_members_as_percent_of_their_mean_size": 34.3}, "HSE06 against r²SCAN": {"on_each_member's_sign": {"agree": 2, "disagree": 0, "too_close_to_tell": 1}, "on_each_pair's_order": {"agree": 0, "disagree": 3}, "mean_difference": 1.6, "mean_absolute_difference_as_percent_of_the_mean_size": 289.8, "mean_absolute_difference_in_changes_between_members_as_percent_of_their_mean_size": 153.8}, "r²SCAN with spin–orbit coupling against r²SCAN": {"on_each_member's_sign": {"agree": 2, "disagree": 0, "too_close_to_tell": 1}, "on_each_pair's_order": {"agree": 1, "disagree": 2}, "mean_difference": 0.836, "mean_absolute_difference_as_percent_of_the_mean_size": 182.7, "mean_absolute_difference_in_changes_between_members_as_percent_of_their_mean_size": 230.2}}}, {"quantity": "the transverse magnetoresistance at 295 K, in 10 T and for a path of 10 nm, in %", "methods_and_checks": ["Plane-wave PAW DFT, on perfect crystals at zero pressure, some of which may really be disordered, or stable only at another pressure or temperature. The main method is r²SCAN. Every method takes the main one's 0 K lattice. The transport is semiclassical, and the scattering isn't calculated: all states are assumed to have equal paths. It's a mean over three axes at right angles, and has no lab check."], "members": [{"member": "YRu3B2 (P6/mmm)", "note": "In HSE06 the program warned of a possible lower state, with a gap or unpaired spins, though true metals can get that warning too. None was searched for.", "r²SCAN": 1.8, "PBEsol": 1.9, "LAK": 1.6, "HSE06": 0.98, "r²SCAN with spin–orbit coupling": 1.6}, {"member": "YRh3B2 (P6/mmm)", "r²SCAN": 1.3, "PBEsol": 1.3, "LAK": 1.3, "HSE06": 1.4, "r²SCAN with spin–orbit coupling": 1.2}, {"member": "YIr3B2 (P6/mmm)", "r²SCAN": 1.7, "PBEsol": 1.9, "LAK": 1.6, "HSE06": 1.5, "r²SCAN with spin–orbit coupling": 1.7}], "agreement": {"margin": 0.01, "all methods": {"on_each_member's_sign": {"agree": 3, "disagree": 0}, "on_each_pair's_order": {"agree": 1, "disagree": 2}}, "PBEsol against r²SCAN": {"on_each_member's_sign": {"agree": 3, "disagree": 0}, "on_each_pair's_order": {"agree": 2, "disagree": 0, "too_close_to_tell": 1}, "mean_difference": 0.1, "mean_absolute_difference_as_percent_of_the_mean_size": 6.2, "mean_absolute_difference_in_changes_between_members_as_percent_of_their_mean_size": 40.0}, "LAK against r²SCAN": {"on_each_member's_sign": {"agree": 3, "disagree": 0}, "on_each_pair's_order": {"agree": 2, "disagree": 0, "too_close_to_tell": 1}, "mean_difference": -0.1, "mean_absolute_difference_as_percent_of_the_mean_size": 6.2, "mean_absolute_difference_in_changes_between_members_as_percent_of_their_mean_size": 40.0}, "HSE06 against r²SCAN": {"on_each_member's_sign": {"agree": 3, "disagree": 0}, "on_each_pair's_order": {"agree": 1, "disagree": 2}, "mean_difference": -0.307, "mean_absolute_difference_as_percent_of_the_mean_size": 23.3, "mean_absolute_difference_in_changes_between_members_as_percent_of_their_mean_size": 184.0}, "r²SCAN with spin–orbit coupling against r²SCAN": {"on_each_member's_sign": {"agree": 3, "disagree": 0}, "on_each_pair's_order": {"agree": 2, "disagree": 1}, "mean_difference": -0.1, "mean_absolute_difference_as_percent_of_the_mean_size": 6.3, "mean_absolute_difference_in_changes_between_members_as_percent_of_their_mean_size": 40.0}}}]}